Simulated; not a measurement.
{"step": "NH* + O* → OH* + N*", "covered_by": "SiCl*, 6 in the cell, or 5.4 a nm²", "face": "CoSi₂(111)", "about": "Part of a network of reactions for the thermal atomic layer deposition of CoSi2 on itself. The slab was cut from the crystal at rev-vdW-DF2's lattice (a = 5.349 Å), and is 10.7 Å thick, with its lowest 50% of atoms held and Si outermost. In rev-vdW-DF2 it had the lowest surface energy of 18 endings of 9 low-index faces that aren't polar, each in its smallest cell, at chemical potentials midway between those of the film's equilibria with its two neighbouring solids. In rev-vdW-DF2's tests of this slab with Cl, CO and an adatom, a finer k-mesh than the energies' moved an energy of adsorption by up to 0.02 eV (1.6%), a wider cell (where the site was the same) by 0.01 eV (1.2%), and more held layers by 0.09 eV (7.5%), where the percentages are of those energies' mean size.", "method": "Plane-wave PAW DFT in our DFT code. rev-vdW-DF2 made the structures and vibrations, from starts that learned potentials proposed, and r²SCAN+rVV10, optB88-vdW and RPBE are single points on those structures. optB88-vdW is close kin to rev-vdW-DF2, so their agreement shows little. RPBE has no dispersion, so it binds large fragments too weakly, to the slab and to each other. A star marks what is adsorbed. Energies are electronic, with no zero-point energy unless they say so. PET-MAD ran with D3 dispersion. The slab is Co36Si72, with its lowest 54 atoms held, in a cell of 1.12 nm² by 27.5 Å, with a dipole correction. Its k-mesh is 2×2 shifted for structures and 3×3 shifted for energies, which are extrapolated from a Gaussian smearing of 0.2 eV. Each energy had a search for lower electronic states. rev-vdW-DF2's also tested for a magnet, and the other methods have spin only where it found one. In a bond or a structure the slab's atoms are marked (s) and the layer's (l), and z is from the slab's highest atom under the layer alone. Atoms count as bonded within 1.22 times the sum of their covalent radii plus 0.1 Å, and hollows of different stacking aren't told apart. Wavenumbers are with the slab held still, so by the reduced mass the stretch of a bond to one of its atoms is too low, by up to about half where that atom is much the lighter. The layer is held still too, so the stretch of a heavy atom's bond to one of its light atoms can be several times too low. The layer's copies are spectators, and whatever the equation names is added to them. Every structure has that same count, which stay whole on the slab but are arranged anew, and its energy is taken against the layer alone, as its own search arranged it, which needn't be the lowest way. What is added can squeeze the spectators into the rest of a small cell, which can cost more than on a wide face at this coverage. Only a metal atom that is added, bare or in a complex, may bond to spectators, and not if one of its ligands is their like. Any other bond to one counts as another species, and so as another step. Whether such a layer would form, or last at a process's temperature, isn't tested here. Each reactant and product is at its lowest found, in a cell of its own with the whole layer.", "the_layer_alone_in_rev-vdW-DF2": {"copies_by_their_bonds": {"Si to 1 Co and 2 Si": 6}, "contacts_of_bonding_length_between_copies": {"Si–Si": 6}}, "search": "The learned potential PET-MAD began 18 scans and 40 guesses with the bonds half made, tried tops in 64 further arrangements of the spectators, and refined the lowest. DFT tried 1 of its lowest paths, and a lower one may exist. Moves between sites, of the spectators too, are taken to be faster than the step.", "known_errors": ["Against 15 barriers of small molecules on Ru, Rh, Ir and NiAl, derived from measurements (three are those of functionals that match molecular beams, one of them RPBE), the mean absolute error was 0.41 eV (46% of the mean size) in rev-vdW-DF2, 0.50 (55%) in r²SCAN+rVV10, 0.35 (39%) in optB88-vdW and 0.16 (18%) in RPBE. On average rev-vdW-DF2 put the 7 from the gas 0.56 eV (77%) too low, the 5 splittings on the surface 0.29 eV (31%) too low and the 3 recombinations 0.28 eV (22%) too high. In rev-vdW-DF2, 29 differences between them of over 0.2 eV (0.87 on average) were 58% off, and 86% had the right sign. So rev-vdW-DF2 missed our pass mark (0.2 eV and 25%, with differences under 50% off and 85% right in sign). RPBE met it. Trends between faces are barely tested. No measured case had a halogen, a precursor or a large ligand, or was on Mo or a silicide.", "That check is of clean faces. Among spectators only two values were checked, water's binding among O on Ru and CO's barrier to burning among O on Rh (with 0.44 of a layer, against the measured 0.5), and the mean absolute error was 0.18 eV (20% of the mean size) in rev-vdW-DF2, 0.33 (37%) in r²SCAN+rVV10, 0.18 (21%) in optB88-vdW and 0.27 (30%) in RPBE. These are too few for a pass.", "A lower arrangement may exist. A fragment that is no step's reactant has seldom had such a start.", "Of 161 random states and tops on covered faces, a search twice as long from another seed found one lower by over 0.1 eV for 29 (18%), by 1.12 eV at most, and only a higher one for 25. It found one for 1 of the 2 that had none.", "In 14 random cases with no spin in the narrower cells, VASP's r²SCAN+rVV10 gave the saddles' heights over their two ends within 0.008 eV of this program's on average (1.0% of their mean size), and 0.04 eV at worst."], "outcome": "On the lowest proposed path DFT couldn't converge this step's saddle, so the barrier is only an estimate, which may be too high or too low. The top is no stationary point: DFT relaxed it with its reacting coordinates held where PET-MAD's path was highest, and with springs on any other bond within the adsorbate that was about to part. ", "top_above_the_reactants_eV": {"clean": {"rev-vdW-DF2": 0.59, "r²SCAN+rVV10": 0.72, "optB88-vdW": 0.58, "RPBE": 0.59}}, "top_above_the_products_eV": {"clean": {"rev-vdW-DF2": 0.22, "r²SCAN+rVV10": 0.57, "optB88-vdW": 0.16, "RPBE": 0.05}}, "reaction_energy_eV": {"covered": {"rev-vdW-DF2": 0.59, "r²SCAN+rVV10": 0.86, "optB88-vdW": 0.5, "RPBE": 0.59, "range": "0.36 eV, 57% of their mean size (0.36 eV without RPBE)", "signs": "agree"}, "clean": {"rev-vdW-DF2": 0.37, "r²SCAN+rVV10": 0.15, "optB88-vdW": 0.42, "RPBE": 0.54}}, "in_rev-vdW-DF2": {"apart": {"NH*": "N to 1 Co and 2 Si", "O*": "O to 1 Co and 1 Si", "N*": "N to 1 Co and 2 Si", "OH*": "O to 1 Si"}, "at_the_top": {"bonds_to_the_slab_Å": {"N1–Si(s)": [1.81, 1.82], "N1–Co(s)": [2.08], "O3–Si(s)": [1.61]}, "own_bonds_Å": {"N1–H2": 1.27, "H2–O3": 1.24}, "bader_charge_e": -2.67, "bader_charges_e": {"N1": -1.81, "H2": 0.55, "O3": -1.41}, "work_function_eV": {"the_layer_alone": 4.97, "with_it": 5.18}, "wavenumbers_cm-1": "1074i 163 269 452 530 674 767 1253 1409", "to_the_nearest_spectators_Å": ["O3–Si(l) 3.23", "N1–Si(l) 3.57", "N1–Si(l) 3.79"], "structure_Å": "N1 0.00 0.00 0.98; H2 1.00 -0.57 1.53; O3 2.08 -1.18 1.62; Co(s) 0.58 -0.42 -0.96; Si(s) 0.41 1.58 0.19; Si(s) -1.20 -1.15 0.23; Si(s) 2.46 -1.45 0.08; Si(l) 2.41 -4.39 1.52; Si(l) -3.36 -1.07 1.53; Si(l) -2.03 -3.15 1.55"}}, "notes": ["Where a top lies below the reactants or the products, the barrier is only the rise to the higher of those."], "notes_on_the_results": {"doubts": ["N*, with the layer, moves an atom of the slab by about 1.04 Å, so it doesn't simply lie on the face as that was cut.", "N* on the clean face moves an atom of the slab by 0.81 Å, so it doesn't simply lie on the face as that was cut."]}, "run_times": ["a search for a fragment's layers with the learned potential PET-MAD (144 atoms): 2,757 s on 16 vCPUs (AMD EPYC).", "anneals by molecular dynamics, and relaxations with a learned potential, and not DFT (120 atoms): 123 s on one shared H100.", "relaxations with a learned potential, and not DFT (120 atoms): 1 s on one shared H100.", "rev-vdW-DF2 relaxation of a slab in our DFT code, 4 runs (120 atoms): 65 to 99 s each on 16 vCPUs (AMD EPYC, Intel Xeon).", "rev-vdW-DF2 single point on a slab in our DFT code, with a search for lower electronic states, 3 runs (120 to 123 atoms): 75 to 437 s each on 16 vCPUs (AMD EPYC, Intel Xeon).", "a search for a fragment's poses with the learned potential PET-MAD (110 atoms): 254 s on 16 vCPUs (AMD EPYC).", "a search for a step's saddles with the learned potential PET-MAD, 2 runs (111 to 123 atoms): 1,357 to 1,502 s each on 16 vCPUs (AMD EPYC, Intel Xeon).", "a search for a fragment's poses among spectators with the learned potential PET-MAD (122 atoms): 733 s on 16 vCPUs (Intel Xeon).", "rev-vdW-DF2 search for a saddle and its ends in our DFT code, with the learned potential PET-MAD choosing the steps (123 atoms): 3,005 s on 16 vCPUs (Intel Xeon).", "r²SCAN+rVV10 single point on a slab in our DFT code, with a search for lower electronic states, 2 runs (120 to 123 atoms): 157 to 185 s each on 16 vCPUs (AMD EPYC).", "optB88-vdW single point on a slab in our DFT code, with a search for lower electronic states, 2 runs (120 to 123 atoms): 63 to 83 s each on 16 vCPUs (AMD EPYC).", "RPBE single point on a slab in our DFT code, with a search for lower electronic states, 2 runs (120 to 123 atoms): 60 to 104 s each on 16 vCPUs (AMD EPYC, Intel Xeon).", "rev-vdW-DF2 force constants of an adsorbate by finite differences in our DFT code (123 atoms): 291 s on 16 vCPUs (AMD EPYC)."]}